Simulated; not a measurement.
{"formula": "Tl4TeCl2", "space_group": "I-42d", "property": "refractive index and optical absorption", "method": {"name": "r²SCAN+rVV10 by independent particles, moved to HSE06's gap, without excitons, local fields, phonons or spin–orbit coupling", "program": "dft", "known_error": "In our tests on 54 crystals with direct gaps over 1.2 eV, it missed the refractive index measured below the gap by 3% on average, while Abbe numbers were about a quarter too high, and absorption near the edge was often only half the measured."}, "notes": ["If p, d or f levels of Tl and Te form a band edge, spin–orbit coupling mixes them, which can brighten a weak or forbidden transition, though not one that parity forbids.", "The onsets share the error of HSE06's gap. In our tests on ten halides of Tl or Pb, HSE06 without spin–orbit coupling missed the measured gap by 0.3 eV on average, either way.", "In our tests on five halides of Tl or Pb, HSE06's gap with the coupling was 0.4 to 1.0 eV narrower than the measured one.", "Coordinates of k are in the reciprocal axes of the conventional cell.", "The remaining notes are on the crystal's structure and ground state.", "Without spin–orbit coupling, the gap in r²SCAN+rVV10 of a halide of Tl or Pb is typically about 10% too narrow.", "With spin–orbit coupling a gap in r²SCAN+rVV10 is usually too narrow, so it needn't be nearer the real one than the gap without."], "caution": "Some of these results are doubtful; see the notes after them.", "values": {"refractive_index_at_long_wavelengths": 2.84, "electronic_permittivity": 8.08, "refractive_index_at_589_nm": 3.36, "refractive_index_at_589_nm_by_polarisation": {"across c": 3.43, "along c": 3.22}, "birefringence_at_long_wavelengths": 0.134, "birefringence_at_589_nm": 0.208, "abbe_number": null, "onset_of_direct_absorption_at_1_per_μm_eV": 1.8, "onset_above_band_gap_eV": 0.31, "onset_of_direct_absorption_at_10_per_μm_eV": 2.61, "direct_absorption_at_589_nm_per_μm": 3.5, "efficiency_of_an_ideal_solar_cell_0.5_μm_thick_by_direct_absorption_percent": 21.7}, "structure": {"cell": {"a": 9.509, "c": 9.775}, "sites": [["Tl", "16e", 0.071, 0.1715, 0.31], ["Te", "4a", 0, 0, 0], ["Cl", "8d", 0.3438, 0.25, 0.125]], "relaxed_in": "r²SCAN+rVV10", "starting_structure": "a calculated one from the Alexandria database"}, "ground_state": {"method": "r²SCAN+rVV10", "program": "dft", "energy_above_hull_meV_per_atom": 26, "magnetic_order": "none"}, "notes_on_the_results": {"notes": ["Every transition is moved up by 0.24 eV, which makes the least direct gap 1.72 eV, as in HSE06. The band gap in HSE06 is 1.49 eV, and without phonons nothing is absorbed between the two.", "The transition across r²SCAN+rVV10's least direct gap, at a point near k = (0.31, 0, 0), is weak: its Kane energy 2|p|²/m is 0.25 eV, as a mean over polarisations (0.01 across c and 0.72 along c). The first transition at that point whose mean Kane energy is 1 eV or more lies 0.99 eV higher.", "The polarisations' onsets lie close together: their spread, from where one reaches 1 per μm to where all do, is 0.06 eV.", "Up to 9 eV, the mean ε₂, smoothed by 0.1 eV, has a peak of 14 at 3.2 eV.", "Light of 589 nm lies above the direct gap, so the index there is the real part of a complex one, which we haven't tested and which can change fast with the wavelength. The mean index rises by 0.4799 from 656 to 486 nm, for an Abbe number of 4.9, which doesn't count, since the crystal absorbs at or near those wavelengths.", "Sunlight (AM1.5G) offers 29.3 mA/cm² above the band gap of 1.49 eV, of which a film 500 nm thick on a mirror, with no reflection at its front, absorbs 19.9 by direct transitions. With only the radiative loss of a perfect absorber with that gap, a film's efficiency would be 21.7%.", "Spin–orbit coupling, which is left out, narrows the least direct gap by 0.29 eV, and may move the onsets by as much. The absorption at 589 nm could then be much stronger. A solar cell's efficiency could be far from this one."]}, "run_times": {"this_property": ["HSE06 single point with band energies (14 atoms, 32 k-points, bands at 4 k-points): 79 s on 16 vCPUs (AMD EPYC).", "r²SCAN+rVV10 single point with independent-particle optics (14 atoms, 45 k-points, 159 bands, k·p interpolation between the k-points): 1.8 min on 4 vCPUs (Intel Xeon).", "r²SCAN+rVV10 single point with independent-particle optics (14 atoms, 45 k-points, 1 k-point for the optics, 23 empty bands): 51 s on 4 vCPUs (Intel Xeon).", "Together these used 32 vCPU-minutes."]}}